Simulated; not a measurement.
{"formula": "CsRb3Ag2P2", "space_group": "Pm", "property": "band gap", "method": {"name": "HSE06, without phonons or spin–orbit coupling, but for the values that name the coupling", "program": "dft", "known_error": "In our tests on 80 compounds of Cu or Ag, HSE06 missed the measured gap by 0.35 eV on average, and was usually too narrow."}, "values": {"band_gap_eV": 1.69, "gap_type": "direct", "valence_top_at": "Γ", "conduction_bottom_at": "Γ", "least_direct_gap_eV": 1.69, "band_gap_with_spin_orbit_eV": 1.69}, "structure": {"cell": {"a": 6.435, "b": 6.088, "c": 6.643, "beta": 105.84}, "sites": [["Cs", "1a", 0, 0, 0], ["Rb", "1a", 0.3479, 0, 0.6643], ["Rb", "1b", 0.0757, 0.5, 0.3721], ["Rb", "1b", 0.7328, 0.5, 0.7067], ["Ag", "2c", 0.5418, 0.2506, 0.1882], ["P", "1a", 0.7735, 0, 0.4391], ["P", "1b", 0.3062, 0.5, 0.9397]], "relaxed_in": "r²SCAN+rVV10", "starting_structure": "a calculated one from the Open Quantum Materials Database"}, "ground_state": {"method": "r²SCAN+rVV10", "program": "dft", "energy_above_hull_meV_per_atom": 5, "band_gap_eV": 1.28, "magnetic_order": "none"}, "notes_on_the_results": {"notes": ["Spin–orbit coupling doesn't change the gap in r²SCAN on this structure, and so is taken not to change HSE06's."]}, "run_times": {"this_property": ["HSE06 single point with band energies (8 atoms, 72 k-points, bands at 6 k-points): 44 s on 16 vCPUs (Intel Xeon).", "r²SCAN single point, 2 runs (8 atoms): 12 s (36 k-points) and 30 s (144 k-points) on 4 vCPUs (Intel Xeon).", "r²SCAN single point with band energies (8 atoms, 36 k-points, bands at 111 k-points): 4 s on 16 vCPUs (AMD EPYC).", "r²SCAN single point with band energies (8 atoms, 36 k-points, bands at 5 k-points): 11 s on 4 vCPUs (Intel Xeon).", "r²SCAN+SOC single point with band energies (8 atoms, 36 k-points, with a search for the band edges over many further k-points): 27 s on 16 vCPUs (AMD EPYC).", "Together these used 24 vCPU-minutes.", "Of these, the runs added for a study of the band edges with spin–orbit coupling (methods run: r²SCAN, r²SCAN+SOC) used 12 vCPU-minutes.", "A calculation may also rest on runs that weren't added for it."]}}